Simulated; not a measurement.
{"formula": "CsCrCl3", "space_group": "C2/c", "property": "dielectric response", "method": {"name": "r²SCAN+U+rVV10 (U = 1 eV on Cr) finite displacements for the vibrations and the Born charges, by forces and Berry phases, and HSE06 perturbation theory for the electronic permittivity, at 0 K, in its magnetic order and averaged over that order's domains", "program": "dft", "known_error": "In our tests of this method on magnetic insulators in which HSE06 gave a value, most of them with a U, the electronic permittivity was typically 5% from the measured one (12 crystals, whose mean errors reached 10%), and the static one typically 7% (15, many measured at room temperature, whose mean errors reached 21%)."}, "notes": ["Perturbation theory here doesn't take r²SCAN with spin, so the electronic permittivity is HSE06's, on the same structure.", "The indices and the reflectance, at normal incidence, hold well below the gap and above the vibrations, and the polarisability is by Clausius and Mossotti's relation. A single permittivity is a mean over directions, and the single index and the reflectance follow from the mean electronic permittivity. The principal indices are listed lowest first, and the birefringence is their spread.", "Tensors have x along a and y in the plane of a and b, and a Born tensor is that of the atom at its site's listed position, with a row for each direction of the field. An element's sites are numbered in the structure's order.", "The listed frequencies are harmonic, at Γ and transverse, with each degenerate set given once. Stability away from Γ wasn't calculated.", "The remaining notes are on the crystal's structure and ground state.", "In our tests on five chlorides and bromides, the gap in r²SCAN with a U was up to 1.5 eV too narrow.", "r²SCAN+U+rVV10 can choose the wrong magnetic order, or give one to a crystal that really has none.", "With a U, an order of the d orbitals can distort a crystal far more than it really does."], "structure": {"cell": {"a": 7.249, "b": 12.278, "c": 6.157, "beta": 92.73}, "sites": [["Cs", "4e", 0, 0.3366, 0.25], ["Cr", "4a", 0, 0, 0], ["Cl", "4e", 0, 0.8464, 0.25], ["Cl", "8f", 0.2431, 0.0841, 0.218]], "relaxed_in": "r²SCAN+U+rVV10 (U = 1 eV on Cr)", "starting_structure": "a calculated one from the Materials Project"}, "values": {"static_permittivity": 6.38, "electronic_permittivity": 2.96, "ionic_permittivity": 3.43, "refractive_index": 1.72, "principal_refractive_indices": [1.691, 1.7, 1.766], "birefringence": 0.075, "reflectance_below_the_gap": 0.07, "electronic_polarisability_Å3_per_formula_unit": 12.9, "static_permittivity_tensor": [[5.95, 0, -0.41], [0, 5.29, 0], [-0.41, 0, 7.9]], "electronic_permittivity_tensor": [[2.89, 0, 0], [0, 2.86, 0], [0, 0, 3.12]], "born_charges_e": [{"site": "Cs", "mean": 1.38, "tensor": [[1.44, 0, -0.05], [0, 1.44, 0], [-0.05, 0, 1.26]]}, {"site": "Cr", "mean": 1.81, "tensor": [[1.59, 0.15, 0.08], [0.15, 1.48, -0.01], [0.03, -0.01, 2.36]]}, {"site": "Cl1", "mean": -0.98, "tensor": [[-0.62, 0, 0.07], [0, -1.13, 0], [0.12, 0, -1.18]]}, {"site": "Cl2", "mean": -1.11, "tensor": [[-1.21, -0.25, -0.05], [-0.25, -0.9, -0.07], [-0.05, -0.1, -1.22]]}], "infrared_active_frequencies_cm-1": [48, 73, 74, 93, 109, 133, 144, 158, 159, 162, 177, 255, 302, 307, 318], "permittivity_that_each_adds": [0.87, 0.57, 0.63, 0.02, 0.01, 0.5, 0.02, 0.07, 0.02, 0.21, 0.01, 0.17, 0.18, 0.12, 0.0], "other_optical_frequencies_cm-1": [41, 54, 55, 78, 101, 122, 131, 133, 196, 197, 235, 265], "highest_polar_longitudinal_frequency_cm-1": 332}, "ground_state": {"method": "r²SCAN+U+rVV10", "program": "dft", "energy_above_hull_meV_per_atom": 0, "magnetic_order": "antiferromagnetic"}, "notes_on_the_results": {"notes": ["Of the 3.43 that the ions add to the mean permittivity, 0.87 comes from the vibration at 48 cm⁻¹ (kinetic energy 54% Cs, 28% Cl and 18% Cr), 0.63 from that at 74 cm⁻¹ (48% Cs, 36% Cl and 16% Cr) and 0.57 from that at 73 cm⁻¹ (51% Cs, 30% Cl and 19% Cr). The polar vibrations' mean frequency, weighted by what each adds and taken over inverse squares, is 73 cm⁻¹.", "The lowest optical vibration's kinetic energy is 98% Cs, and the highest one's 54% Cr and 46% Cl.", "The structure's symmetry forbids piezoelectricity.", "For comparison, the crystal was relaxed again and calculated wholly in PBEsol, with a U of 2.8 eV on Cr, without dispersion forces. Its volume there is 1.7% larger. Its gap on the k-mesh is then 1.83 eV. That gives a mean electronic permittivity of 3.17 and a static one of 8.15, with the lowest vibration at 32 cm⁻¹. That relaxation, and any run in PBEsol with phonons or Berry phases, count in this record's times, but not in its values.", "The remaining notes are on the crystal's structure and ground state.", "The crystal's relaxation began in space group C2/m with 10 atoms in the primitive cell, and didn't keep that symmetry."]}, "run_times": {"this_property": ["r²SCAN+U+rVV10 finite-difference Γ-point phonons with their ground state (20 atoms, 32 k-points, spin-polarised): 7.4 min on 16 vCPUs (AMD EPYC).", "r²SCAN+U+rVV10 single point with Berry-phase polarisation, 31 runs (20 atoms, 60 k-points, spin-polarised): 19 to 62 s each on 16 vCPUs, summing to 21 min.", "HSE06 single point (20 atoms, 8 k-points, spin-polarised): 10 min on 16 vCPUs (AMD EPYC).", "HSE06 DFPT permittivity and Born charges with their ground state (20 atoms, 8 k-points, further k-points of its own for the field's response, spin-polarised): 9.6 min on 32 vCPUs (AMD EPYC).", "PBEsol+U single point, 4 runs (20 atoms, spin-polarised): from 10 s (12 k-points, light settings) to 16 s (16 k-points) on 4 vCPUs (AMD EPYC), summing to 51 s.", "PBEsol+U search for the lowest filling of the orbitals, 2 runs (20 atoms, spin-polarised, light settings): 7 s (6 k-points) and 7 s (4 k-points) on 4 vCPUs (AMD EPYC).", "PBEsol+U relaxation, 2 runs (20 atoms, spin-polarised): 20 s (16 k-points, 8 steps) and 23 s (72 k-points, 2 steps) on 16 vCPUs (AMD EPYC).", "PBEsol+U single point with band energies, 3 runs (20 atoms, 72 k-points, spin-polarised): from 20 s (bands at 15 k-points) to 40 s (bands at 73 k-points) on 16 vCPUs (AMD EPYC), summing to 88 s.", "PBEsol+U DFPT Γ-point phonons, permittivity and Born charges with their ground state (20 atoms, 32 k-points, further k-points of its own for the field's response, spin-polarised): 2.6 min on 16 vCPUs (AMD EPYC).", "Together these used 17 vCPU-hours."]}}